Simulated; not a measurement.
{"series": "Responses to fields and strains: Wurtzites with 1 C on anion sites and 1 O on anion sites, in a cell of 48 formula units, stress-free", "what_changes": "the host", "about": "These values are gathered from the members' own records, and the series may have further members that aren't given here. A pair of members is compared in the methods that have both. The methods disagree on it if two put it in opposite orders, each by more than any stated margin, and it's otherwise too close to tell if one is within that margin. Signs are counted likewise. A percentage is null where the mean size is within the margin. Agreement between methods doesn't show that they're right.", "quantities": [{"quantity": "the wurtzite phase's static permittivity along c", "methods_and_checks": ["DFT, for one domain at 0 K, from structures that the learned potential PET-MAD proposed. Each functional has its own relaxations. Against measurements, the static permittivity of stress-free cells in r²SCAN+rVV10 had errors of −35 to +15% (9 values) in AlN and its alloys."], "members": [{"member": "AlN", "r²SCAN+rVV10": 9.65, "r²SCAN": 9.63, "PBEsol": 10.42, "LDA": 10.16, "HSE06": 9.61}, {"member": "Al0.75Sc0.25N", "r²SCAN+rVV10": 12.84, "r²SCAN": 12.85, "PBEsol": 13.8, "LDA": 13.59, "HSE06": 12.72}, {"member": "Al0.67Sc0.33N", "r²SCAN+rVV10": 13.5, "r²SCAN": 13.48, "PBEsol": 14.57, "LDA": 14.4, "HSE06": 13.33}], "agreement": {"margin": 0.05, "all methods": {"on_each_member's_sign": {"agree": 3, "disagree": 0}, "on_each_pair's_order": {"agree": 3, "disagree": 0}}, "r²SCAN against r²SCAN+rVV10": {"on_each_member's_sign": {"agree": 3, "disagree": 0}, "on_each_pair's_order": {"agree": 3, "disagree": 0}, "mean_difference": -0.01, "mean_absolute_difference_as_percent_of_the_mean_size": 0.1, "mean_absolute_difference_in_changes_between_members_as_percent_of_their_mean_size": 0.8}, "PBEsol against r²SCAN+rVV10": {"on_each_member's_sign": {"agree": 3, "disagree": 0}, "on_each_pair's_order": {"agree": 3, "disagree": 0}, "mean_difference": 0.933, "mean_absolute_difference_as_percent_of_the_mean_size": 7.8, "mean_absolute_difference_in_changes_between_members_as_percent_of_their_mean_size": 7.8}, "LDA against r²SCAN+rVV10": {"on_each_member's_sign": {"agree": 3, "disagree": 0}, "on_each_pair's_order": {"agree": 3, "disagree": 0}, "mean_difference": 0.72, "mean_absolute_difference_as_percent_of_the_mean_size": 6.0, "mean_absolute_difference_in_changes_between_members_as_percent_of_their_mean_size": 10.1}, "HSE06 against r²SCAN+rVV10": {"on_each_member's_sign": {"agree": 3, "disagree": 0}, "on_each_pair's_order": {"agree": 3, "disagree": 0}, "mean_difference": -0.11, "mean_absolute_difference_as_percent_of_the_mean_size": 0.9, "mean_absolute_difference_in_changes_between_members_as_percent_of_their_mean_size": 3.4}}}, {"quantity": "the wurtzite phase's e33, in C/m²", "methods_and_checks": ["DFT, for one domain at 0 K, from structures that the learned potential PET-MAD proposed. Each functional has its own relaxations. Against measurements, the constants e of stress-free cells in r²SCAN+rVV10 had errors of −13 to +24% (14 values) in AlN and its alloys."], "members": [{"member": "AlN", "r²SCAN+rVV10": 1.36, "r²SCAN": 1.32, "PBEsol": 1.41, "LDA": 1.47, "HSE06": 1.38}, {"member": "Al0.75Sc0.25N", "r²SCAN+rVV10": 2.39, "r²SCAN": 2.3, "PBEsol": 2.53, "LDA": 2.66, "HSE06": 2.4}, {"member": "Al0.67Sc0.33N", "r²SCAN+rVV10": 2.53, "r²SCAN": 2.43, "PBEsol": 2.71, "LDA": 2.87, "HSE06": 2.54}], "agreement": {"margin": 0.015, "all methods": {"on_each_member's_sign": {"agree": 3, "disagree": 0}, "on_each_pair's_order": {"agree": 3, "disagree": 0}}, "r²SCAN against r²SCAN+rVV10": {"on_each_member's_sign": {"agree": 3, "disagree": 0}, "on_each_pair's_order": {"agree": 3, "disagree": 0}, "mean_difference": -0.0767, "mean_absolute_difference_as_percent_of_the_mean_size": 3.7, "mean_absolute_difference_in_changes_between_members_as_percent_of_their_mean_size": 5.1}, "PBEsol against r²SCAN+rVV10": {"on_each_member's_sign": {"agree": 3, "disagree": 0}, "on_each_pair's_order": {"agree": 3, "disagree": 0}, "mean_difference": 0.123, "mean_absolute_difference_as_percent_of_the_mean_size": 5.9, "mean_absolute_difference_in_changes_between_members_as_percent_of_their_mean_size": 11.1}, "LDA against r²SCAN+rVV10": {"on_each_member's_sign": {"agree": 3, "disagree": 0}, "on_each_pair's_order": {"agree": 3, "disagree": 0}, "mean_difference": 0.24, "mean_absolute_difference_as_percent_of_the_mean_size": 11.5, "mean_absolute_difference_in_changes_between_members_as_percent_of_their_mean_size": 19.7}, "HSE06 against r²SCAN+rVV10": {"on_each_member's_sign": {"agree": 3, "disagree": 0}, "on_each_pair's_order": {"agree": 3, "disagree": 0}, "mean_difference": 0.0133, "mean_absolute_difference_as_percent_of_the_mean_size": 0.6, "mean_absolute_difference_in_changes_between_members_as_percent_of_their_mean_size": 0.9}}}, {"quantity": "the wurtzite phase's d33 with its plane clamped, in pm/V", "methods_and_checks": ["DFT, for one domain at 0 K, from structures that the learned potential PET-MAD proposed. Each functional has its own relaxations. Against measurements, the constants d of stress-free cells in r²SCAN+rVV10 had errors of −22 to +28% (9 values) in AlN and its alloys."], "members": [{"member": "AlN", "r²SCAN+rVV10": 3.76, "r²SCAN": 3.64, "PBEsol": 4.28, "LDA": 4.24, "HSE06": 3.85}, {"member": "Al0.75Sc0.25N", "r²SCAN+rVV10": 9.89, "r²SCAN": 9.45, "PBEsol": 11.69, "LDA": 12.0, "HSE06": 10.06}, {"member": "Al0.67Sc0.33N", "r²SCAN+rVV10": 12.06, "r²SCAN": 11.37, "PBEsol": 14.63, "LDA": 15.27, "HSE06": 12.22}], "agreement": {"margin": 0.05, "all methods": {"on_each_member's_sign": {"agree": 3, "disagree": 0}, "on_each_pair's_order": {"agree": 3, "disagree": 0}}, "r²SCAN against r²SCAN+rVV10": {"on_each_member's_sign": {"agree": 3, "disagree": 0}, "on_each_pair's_order": {"agree": 3, "disagree": 0}, "mean_difference": -0.417, "mean_absolute_difference_as_percent_of_the_mean_size": 4.9, "mean_absolute_difference_in_changes_between_members_as_percent_of_their_mean_size": 6.9}, "PBEsol against r²SCAN+rVV10": {"on_each_member's_sign": {"agree": 3, "disagree": 0}, "on_each_pair's_order": {"agree": 3, "disagree": 0}, "mean_difference": 1.63, "mean_absolute_difference_as_percent_of_the_mean_size": 19.0, "mean_absolute_difference_in_changes_between_members_as_percent_of_their_mean_size": 24.7}, "LDA against r²SCAN+rVV10": {"on_each_member's_sign": {"agree": 3, "disagree": 0}, "on_each_pair's_order": {"agree": 3, "disagree": 0}, "mean_difference": 1.93, "mean_absolute_difference_as_percent_of_the_mean_size": 22.6, "mean_absolute_difference_in_changes_between_members_as_percent_of_their_mean_size": 32.9}, "HSE06 against r²SCAN+rVV10": {"on_each_member's_sign": {"agree": 3, "disagree": 0}, "on_each_pair's_order": {"agree": 3, "disagree": 0}, "mean_difference": 0.14, "mean_absolute_difference_as_percent_of_the_mean_size": 1.6, "mean_absolute_difference_in_changes_between_members_as_percent_of_their_mean_size": 1.0}}}, {"quantity": "the wurtzite phase's thickness coupling kt², in %", "methods_and_checks": ["DFT, for one domain at 0 K, from structures that the learned potential PET-MAD proposed. Each functional has its own relaxations. Against measurements, the coupling of stress-free cells in r²SCAN+rVV10 had errors of −4 to +94% (7 values) in AlN and its alloys."], "members": [{"member": "AlN", "r²SCAN+rVV10": 5.6, "r²SCAN": 5.3, "PBEsol": 6.2, "LDA": 6.5, "HSE06": 5.9}, {"member": "Al0.75Sc0.25N", "r²SCAN+rVV10": 17.2, "r²SCAN": 16.0, "PBEsol": 19.4, "LDA": 21.0, "HSE06": 17.7}, {"member": "Al0.67Sc0.33N", "r²SCAN+rVV10": 20.3, "r²SCAN": 18.8, "PBEsol": 23.5, "LDA": 25.6, "HSE06": 20.8}], "agreement": {"margin": 0.15, "all methods": {"on_each_member's_sign": {"agree": 3, "disagree": 0}, "on_each_pair's_order": {"agree": 3, "disagree": 0}}, "r²SCAN against r²SCAN+rVV10": {"on_each_member's_sign": {"agree": 3, "disagree": 0}, "on_each_pair's_order": {"agree": 3, "disagree": 0}, "mean_difference": -1.0, "mean_absolute_difference_as_percent_of_the_mean_size": 7.0, "mean_absolute_difference_in_changes_between_members_as_percent_of_their_mean_size": 8.2}, "PBEsol against r²SCAN+rVV10": {"on_each_member's_sign": {"agree": 3, "disagree": 0}, "on_each_pair's_order": {"agree": 3, "disagree": 0}, "mean_difference": 2.0, "mean_absolute_difference_as_percent_of_the_mean_size": 13.9, "mean_absolute_difference_in_changes_between_members_as_percent_of_their_mean_size": 17.7}, "LDA against r²SCAN+rVV10": {"on_each_member's_sign": {"agree": 3, "disagree": 0}, "on_each_pair's_order": {"agree": 3, "disagree": 0}, "mean_difference": 3.33, "mean_absolute_difference_as_percent_of_the_mean_size": 23.2, "mean_absolute_difference_in_changes_between_members_as_percent_of_their_mean_size": 29.9}, "HSE06 against r²SCAN+rVV10": {"on_each_member's_sign": {"agree": 3, "disagree": 0}, "on_each_pair's_order": {"agree": 3, "disagree": 0}, "mean_difference": 0.433, "mean_absolute_difference_as_percent_of_the_mean_size": 3.0, "mean_absolute_difference_in_changes_between_members_as_percent_of_their_mean_size": 1.4}}}, {"quantity": "the wurtzite phase's C33, in GPa", "methods_and_checks": ["DFT, for one domain at 0 K, from structures that the learned potential PET-MAD proposed. Each functional has its own relaxations. Against measurements, the stiffness of stress-free cells in r²SCAN+rVV10 had errors of −16 to +14% (19 values) in AlN and its alloys."], "members": [{"member": "AlN", "r²SCAN+rVV10": 361.0, "r²SCAN": 361.0, "PBEsol": 330.0, "LDA": 346.0, "HSE06": 358.0}, {"member": "Al0.75Sc0.25N", "r²SCAN+rVV10": 241.0, "r²SCAN": 243.0, "PBEsol": 216.0, "LDA": 222.0, "HSE06": 239.0}, {"member": "Al0.67Sc0.33N", "r²SCAN+rVV10": 210.0, "r²SCAN": 213.0, "PBEsol": 185.0, "LDA": 188.0, "HSE06": 208.0}], "agreement": {"margin": 1.5, "all methods": {"on_each_member's_sign": {"agree": 3, "disagree": 0}, "on_each_pair's_order": {"agree": 3, "disagree": 0}}, "r²SCAN against r²SCAN+rVV10": {"on_each_member's_sign": {"agree": 3, "disagree": 0}, "on_each_pair's_order": {"agree": 3, "disagree": 0}, "mean_difference": 1.67, "mean_absolute_difference_as_percent_of_the_mean_size": 0.6, "mean_absolute_difference_in_changes_between_members_as_percent_of_their_mean_size": 2.0}, "PBEsol against r²SCAN+rVV10": {"on_each_member's_sign": {"agree": 3, "disagree": 0}, "on_each_pair's_order": {"agree": 3, "disagree": 0}, "mean_difference": -27.0, "mean_absolute_difference_as_percent_of_the_mean_size": 10.0, "mean_absolute_difference_in_changes_between_members_as_percent_of_their_mean_size": 4.0}, "LDA against r²SCAN+rVV10": {"on_each_member's_sign": {"agree": 3, "disagree": 0}, "on_each_pair's_order": {"agree": 3, "disagree": 0}, "mean_difference": -18.7, "mean_absolute_difference_as_percent_of_the_mean_size": 6.9, "mean_absolute_difference_in_changes_between_members_as_percent_of_their_mean_size": 4.6}, "HSE06 against r²SCAN+rVV10": {"on_each_member's_sign": {"agree": 3, "disagree": 0}, "on_each_pair's_order": {"agree": 3, "disagree": 0}, "mean_difference": -2.33, "mean_absolute_difference_as_percent_of_the_mean_size": 0.9, "mean_absolute_difference_in_changes_between_members_as_percent_of_their_mean_size": 0.7}}}]}